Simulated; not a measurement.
{"formula": "Ta3ZnN", "space_group": "Cmcm", "property": "surface energy and work function", "of": {"face": "(0 0 1)", "terminations": ["TaZn, with Ta at 1.68 Å beneath it as cut", "Ta, with N at 0.39 Å beneath it as cut"]}, "method": {"name": "r²SCAN on a slab", "program": "dft", "known_error": "In our r²SCAN tests, work functions were 0.2 eV too low on average and up to 0.7 (37 faces of 16 crystals), and five elements' mean surface energies within 21% of measurement; compounds' are untested."}, "notes": ["The surface stress is rough: in our test on one face of a metal, it went from 0.8 to 1.9 N/m with the mesh and the thickness.", "The cut breaks 29.4 Ta–Ta (3.05 to 3.37 Å), 17.6 Ta–Zn (2.65 to 2.73 Å) and 5.9 Ta–N (2.14 Å) bonds per nm², for the two new faces together.", "The slab's two sides differ, so its energy and stress are their means, and any pair of numbers is in the order of the terminations.", "The slab is bare and stoichiometric. A learned potential (PET-OMat) chose its cut and starting positions, from which r²SCAN relaxed it, with its middle held. A reconstruction may have been missed, and no other thickness was tried.", "The values leave out spin–orbit coupling."], "values": {"mean_surface_energy_J_per_m2": 2.49, "work_function_eV": [4.49, 3.84], "mean_tensile_surface_stress_averaged_over_directions_N_per_m": 5.4, "outer_atoms_move_out_from_slab_middle_A": [{"Ta": -0.17, "Zn": 0.36}, {"Ta": -0.15}]}, "structure": {"cell": {"a": 3.158, "b": 10.783, "c": 8.313}, "sites": [["Ta", "4c", 0, 0.0479, 0.25], ["Ta", "8f", 0, 0.3636, 0.0475], ["Zn", "4c", 0, 0.743, 0.25], ["N", "4a", 0, 0, 0]], "relaxed_in": "r²SCAN", "starting_structure": "a calculated one from the Alexandria database", "slab": {"atoms": 20, "thickness_A": 16.6, "surface_cell": {"a": 3.16, "b": 5.62, "gamma": 73.7}}}, "ground_state": {"method": "r²SCAN", "program": "dft", "energy_above_hull_meV_per_atom": 80, "magnetic_order": "none"}, "run_times": {"this_property": ["The learned potential PET-OMat, first guess at the structure, which DFT may not use (10 atoms): 9 s on 4 vCPUs (AMD EPYC).", "The learned potential PET-OMat, screening and relaxations of candidate slabs, 3 runs (at most 112 atoms): from 37 s (1 face) to 4.4 min (13 faces) on 16 vCPUs (Intel Xeon), summing to 5.7 min.", "r²SCAN relaxation in a fixed cell, 2 runs (cell with vacuum, 7 steps): 40 s (30 atoms, 60 k-points) and 48 s (50 atoms, 30 k-points) on 16 vCPUs (AMD EPYC).", "r²SCAN relaxation in a fixed cell (20 atoms, 84 k-points, cell with vacuum, 6 steps): 5.8 min on 4 vCPUs (Intel Xeon Platinum 8259CL).", "r²SCAN single point, 4 runs: from 71 s (10 atoms, 1,568 k-points) to 2.6 min (50 atoms, 56 k-points, cell with vacuum) on 4 vCPUs (Intel Xeon), summing to 6.8 min.", "r²SCAN single point (20 atoms, 180 k-points, cell with vacuum): 4 s on one H100 GPU.", "r²SCAN single point (30 atoms, 126 k-points, cell with vacuum): 35 s on 16 vCPUs (AMD EPYC).", "Together these used 2.9 vCPU-hours and 4 s of an H100.", "These runs were for 3 cuts of its faces together."]}}